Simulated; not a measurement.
{"formula": "LiZnP", "space_group": "F-43m", "property": "Bader charges", "method": {"name": "r²SCAN, with Bader's analysis of the density", "program": "our DFT code", "known_error": "In our tests on over 100 crystals, our DFT code's and VASP's mean charges of an element differed by 0.01 e in the median, and by about 0.3 e at most, in perchlorates, where our DFT code's match a calculation with all the electrons."}, "notes": ["A Bader charge is not an oxidation state: in a salt it's usually smaller, and in an alloy it also counts how the atoms share the space.", "Our own script averages the atoms' charges, and gives any maximum of the density on a bond between two like atoms of a non-metal or metalloid to those atoms.", "The remaining notes are on the crystal's structure and ground state.", "The gap in r²SCAN is typically 20 to 30% too narrow, by our tests."], "caution": "The crystal's structure or ground state is in some doubt; see the notes after the results.", "structure": {"cell": {"a": 5.705}, "sites": [["Li", "4a", 0, 0, 0], ["Zn", "4b", 0.5, 0.5, 0.5], ["P", "4c", 0.25, 0.25, 0.25]], "relaxed_in": "r²SCAN", "starting_structure": "a measured one from the Crystallography Open Database"}, "values": {"mean_charges_e": {"Li": 0.87, "Zn": 0.57, "P": -1.43}, "mean_basin_volumes_Å3": {"Li": 3.3, "Zn": 15.2, "P": 27.9}}, "ground_state": {"method": "r²SCAN", "program": "our DFT code", "energy_above_hull_meV_per_atom": 0, "magnetic_order": "none"}, "notes_on_the_results": {"notes": ["The remaining notes are on the crystal's structure and ground state.", "Learned potentials relaxed some other structures of this formula and put them higher, and DFT didn't calculate them, so one may still be lower."]}, "run_times": {"this_property": ["Our DFT code, r²SCAN single point with Bader charges (3 atoms, 9×9×9 k-mesh): 3 s on 4 vCPUs (AMD EPYC)."]}}